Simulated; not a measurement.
{"formula": "K2Cu2USe4", "space_group": "C2/m", "property": "refractive index and optical absorption", "method": {"name": "r²SCAN+rVV10 by independent particles, moved to HSE06's gap, without excitons, local fields, phonons or spin–orbit coupling", "program": "dft", "known_error": "We have no test on magnets, and in our tests on 54 other crystals with direct gaps over 1.2 eV, it missed the refractive index measured below the gap by 3% on average."}, "notes": ["Spin–orbit coupling, which is left out, splits a partly filled f shell, and may change the gap and this spectrum markedly.", "The onsets share the error of HSE06's gap. We have no test on such magnets, and in our tests on four magnetic dioxides of actinides HSE06 missed the measured gap by 0.3 eV on average.", "The remaining notes are on the crystal's structure and ground state.", "A partly filled 5f shell has several states in r²SCAN, and a calculation can end in one that is up to 0.1 eV per atom above the lowest, with another gap and another ranking of the magnetic orders.", "The ground state's moments on uranium are the spins alone, without the orbital moments that spin–orbit coupling brings. The real moments on uranium, and their order, may be quite different, or they may vanish.", "r²SCAN puts the filled 5f levels of uranium too high and the empty ones too low, so the real gap may be much wider than r²SCAN's.", "r²SCAN+rVV10 can choose the wrong magnetic order, or give one to a crystal that really has none."], "caution": "Some of these results are doubtful; see the notes after them.", "structure": {"cell": {"a": 14.761, "b": 4.08, "c": 7.798, "beta": 109.92}, "sites": [["K", "4i", 0.1349, 0, 0.5624], ["Cu", "4i", 0.3172, 0, 0.0112], ["U", "2a", 0, 0, 0], ["Se", "4i", 0.2014, 0, 0.1818], ["Se", "4i", 0.4786, 0, 0.2403]], "relaxed_in": "r²SCAN+rVV10", "starting_structure": "a calculated one from the Alexandria database"}, "values": {"refractive_index_at_long_wavelengths": 2.51, "electronic_permittivity": 6.29, "refractive_index_at_589_nm": 2.97, "refractive_index_at_589_nm_by_polarisation": {"nearly perpendicular to the ab plane": 2.49, "at 3° from a": 3.07, "along b": 3.3}, "birefringence_at_long_wavelengths": 0.317, "birefringence_at_589_nm": 0.805, "abbe_number": null, "onset_of_direct_absorption_at_1_per_μm_eV": 1.98, "onset_above_band_gap_eV": 0.29, "onset_of_direct_absorption_at_10_per_μm_eV": 2.38, "direct_absorption_at_589_nm_per_μm": 3.0, "efficiency_of_an_ideal_solar_cell_0.5_μm_thick_by_direct_absorption_percent": 20.6}, "ground_state": {"method": "r²SCAN+rVV10", "program": "dft", "energy_above_hull_meV_per_atom": 0, "magnetic_order": "antiferromagnetic"}, "notes_on_the_results": {"notes": ["Every transition is moved up by 1.10 eV, which makes the least direct gap 1.69 eV, as in HSE06. That is also its band gap.", "The transition across r²SCAN+rVV10's least direct gap is forbidden or nearly so: its Kane energy 2|p|²/m is under 0.01 eV. The first transition at that point whose mean Kane energy is 1 eV or more lies 2.12 eV higher.", "Some polarisation reaches 1 per μm at 1.95 eV, and at 2.35 eV all of them do, a spread of 0.40 eV. The first polarisation lies along b and the last at 19° from c, 90° apart.", "Up to 9 eV, the mean ε₂, smoothed by 0.1 eV, has peaks of 3.5 at 2.5 eV, 5.5 at 4.7 eV and 7.0 at 8.4 eV.", "Light of 589 nm lies above the direct gap, so the index there is the real part of a complex one, which we haven't tested and which can change fast with the wavelength. The mean index doesn't rise from 656 nm to 486, where it is 2.81 and 2.72, so it has no Abbe number.", "Sunlight (AM1.5G) offers 22.8 mA/cm² above the band gap of 1.69 eV, of which a film 500 nm thick on a mirror, with no reflection at its front, absorbs 16.2. With only the radiative loss of a perfect absorber with that gap, a film's efficiency would be 20.6%. That is as uncertain as the absorption near the edge.", "The shift exceeds the gap that it corrects, so the strength of the absorption near the edge is uncertain. Where that absorption is strong, the index is uncertain too, even at long wavelengths. In a magnet one shift for all transitions is crude, and those within an ion's own shell, which colour many such crystals, are missing. With uranium, spin–orbit coupling could lower the edge by anything from almost nothing to about 1.2 eV, and no value from this spectrum is corrected for that. If p, d or f levels of uranium form a band edge, spin–orbit coupling mixes them, which can brighten a weak or forbidden transition, though not one that parity forbids, and can shrink the spread between polarisations. r²SCAN+rVV10 misplaces the f levels of uranium, so the transitions from or to them are unreliable.", "The remaining notes are on the crystal's structure and ground state.", "The ground state's band edges weren't searched for again with spin–orbit coupling, so its gap with that may be too wide."]}, "run_times": {"this_property": ["HSE06 single point with band energies, with its SCF unconverged, 2 runs (18 atoms, 18 k-points, bands at 6 k-points, spin-polarised): 5.5 to 8.2 min each on 16 vCPUs (Intel Xeon).", "PBEsol+U single point, 3 runs (18 atoms, 6 k-points, spin-polarised): 36 s to 5.2 min each on 4 vCPUs (Intel Xeon), summing to 7.3 min.", "PBEsol+U search for the lowest filling of the orbitals (18 atoms, 6 k-points, spin-polarised, light settings): 12 min on 4 vCPUs (Intel Xeon).", "HSE06 single point with band energies (18 atoms, 18 k-points, bands at 6 k-points, spin-polarised): 4.6 h on 16 vCPUs (Intel Xeon).", "r²SCAN+rVV10 single point with independent-particle optics, 2 runs (18 atoms, 100 k-points, spin-polarised): 3.7 min (1 k-point for the optics, 51 empty bands) and 1.7 h (105 empty bands, k·p interpolation between the k-points) on 16 vCPUs (Intel Xeon).", "Together these used 107 vCPU-hours."]}}